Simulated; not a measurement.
{"formula": "CaBi4O9", "space_group": "P2/c", "property": "spin–orbit splittings at the band edges", "method": {"name": "r²SCAN with spin–orbit coupling", "program": "dft", "known_error": "In our tests on 11 semiconductors with no atom heavier than tellurium, r²SCAN's split-off energies were typically 5% under the measured ones (in Carrier and Wei, arXiv:cond-mat/0403409), while its gaps are usually too narrow, and its spin splittings have had only one test against measurement (Sakano et al., arXiv:1205.3005)."}, "notes": ["The bands, and so the gap, were made self-consistent with spin–orbit coupling, with no atom moved.", "The crystal has an inversion, which with time reversal keeps every level twofold, so no band's spins are split.", "Coordinates of k are in the reciprocal axes of the conventional cell.", "The remaining notes are on the crystal's structure and ground state.", "The gap in r²SCAN is typically 20 to 30% too narrow, by our tests."], "values": {"r²SCAN_gap_without_the_coupling_eV": 1.44, "r²SCAN_gap_with_the_coupling_eV": 1.39, "valence_top_at": "zone-boundary point k = (0, 0.5, 0)", "conduction_bottom_at": "zone-boundary point k = (0.5, 0, 0)", "valence_spin_splitting_meV": 0, "valence_spin_splitting_coefficient_α_eV_Å": 0, "conduction_spin_splitting_meV": 0, "conduction_spin_splitting_coefficient_α_eV_Å": 0}, "structure": {"cell": {"a": 8.248, "b": 5.712, "c": 11.406, "beta": 129.98}, "sites": [["Ca", "2e", 0, 0.2399, 0.25], ["Bi", "4g", 0.202, 0.2992, 0.0497], ["Bi", "4g", 0.3882, 0.2491, 0.8541], ["O", "2f", 0.5, 0.4274, 0.25], ["O", "4g", 0.1062, 0.4219, 0.6372], ["O", "4g", 0.1792, 0.0747, 0.1744], ["O", "4g", 0.2694, 0.047, 0.9523], ["O", "4g", 0.2896, 0.4846, 0.4449]], "relaxed_in": "r²SCAN", "starting_structure": "a calculated one from the Materials Project"}, "ground_state": {"method": "r²SCAN", "program": "dft", "energy_above_hull_meV_per_atom": 26, "magnetic_order": "none"}, "notes_on_the_results": {"notes": ["Without the coupling, neither edge is a threefold level that lies clear of the other bands, so no split-off energy is given."]}, "run_times": {"this_property": ["r²SCAN+SOC single point with band energies (28 atoms, 24 k-points, with a search for the band edges over many further k-points): 26 s on 16 vCPUs (AMD EPYC)."]}}